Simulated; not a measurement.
{"formula": "Mg3Ag6In2", "space_group": "C2/m", "property": "Bader charges", "method": {"name": "r²SCAN, with Bader's analysis of the density", "program": "our DFT code", "known_error": "In our tests on over 100 crystals, our DFT code's and VASP's mean charges of an element differed by 0.01 e in the median, and by about 0.3 e at most, in perchlorates, where our DFT code's match a calculation with all the electrons."}, "notes": ["Sites are numbered by element in the order of the structure's list, and are given only where an element's atoms differ by 0.05 e or more.", "A Bader charge is not an oxidation state: in a salt it's usually smaller, and in an alloy it also counts how the atoms share the space.", "Our own script averages the atoms' charges, and gives any maximum of the density on a bond between two like atoms of a non-metal or metalloid to those atoms.", "Electrons between the atoms, as in an electride, count as an atom's unless the density has a maximum there."], "values": {"mean_charges_e": {"Mg": 1.54, "Ag": -0.74, "In": -0.11}, "charges_of_unlike_sites_e": {"Ag1": -0.82, "Ag2": -0.69}, "mean_basin_volumes_Å3": {"Mg": 6.5, "Ag": 24.0, "In": 23.6}}, "structure": {"cell": {"a": 5.989, "b": 7.753, "c": 9.181, "beta": 98.85}, "sites": [["Mg", "2a", 0, 0, 0], ["Mg", "4i", 0.2077, 0, 0.3379], ["Ag", "4h", 0, 0.2527, 0.5], ["Ag", "8j", 0.1083, 0.2996, 0.8663], ["In", "4i", 0.281, 0, 0.6907]], "relaxed_in": "r²SCAN", "starting_structure": "a calculated one from the Alexandria database"}, "ground_state": {"method": "r²SCAN", "program": "our DFT code", "energy_above_hull_meV_per_atom": 64, "magnetic_order": "none"}, "run_times": {"this_property": ["Our DFT code, r²SCAN single point with Bader charges (11 atoms, 486 k-points): 34 s on 16 vCPUs (Intel Xeon)."]}}